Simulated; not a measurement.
{"formula": "MgCo2(PO4)2", "space_group": "P2_1/c", "property": "altermagnetism and spin splitting", "method": {"name": "r²SCAN+U (U = 2.3 eV on Co)", "program": "dft", "known_error": "Its classing of a given order agreed with a second analysis for all 137 antiferromagnets in our tests, so it is as sure as the calculated order and structure."}, "notes": ["The remaining notes are on the crystal's structure and ground state.", "In our tests on oxides, the gap in r²SCAN with a U missed measured ones by 0.5 eV on average, and was about as often too wide as too narrow.", "r²SCAN+U can choose the wrong magnetic order, or give one to a crystal that really has none."], "caution": "Some of these results are doubtful; see the notes after them.", "values": {"is_altermagnet": false, "largest_spin_moment_within_a_sphere_μB": 2.56, "best_other_order_less_best_altermagnet_meV_per_magnetic_atom": -0.3}, "structure": {"cell": {"a": 5.08, "b": 8.299, "c": 8.801, "beta": 120.46}, "sites": [["Mg", "2a", 0, 0, 0], ["Co", "4e", 0.0242, 0.1405, 0.6163], ["P", "4e", 0.3394, 0.6941, 0.3012], ["O", "4e", 0.1909, 0.6369, 0.7415], ["O", "4e", 0.196, 0.5791, 0.141], ["O", "4e", 0.2608, 0.6388, 0.4394], ["O", "4e", 0.3139, 0.1948, 0.1221]], "relaxed_in": "r²SCAN+U (U = 2.3 eV on Co)", "starting_structure": "a calculated one from the Materials Project"}, "ground_state": {"method": "r²SCAN+U", "program": "dft", "energy_above_hull_meV_per_atom": 0, "magnetic_order": "antiferromagnetic"}, "notes_on_the_results": {"notes": ["In the calculated order, spins are parallel out to 3.03 Å, and opposed in all of the Co–Co pairs at 4.76 Å and in all at 4.84 Å. The real crystal's pattern can be another.", "It isn't an altermagnet, since a translation takes one spin's atoms to the other's, which makes the two spins' bands the same at every k-point. Of the orders that were searched, the best altermagnet lies within 0.5 meV per Co of it, which is too close to rank. That compares the best order of each sort on the structure and k-points of the search's rougher runs, and so leaves out what each gains by relaxing."]}}